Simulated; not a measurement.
{"material": "Sb(0001) on NiSi(011) (MnP structure)", "family": "metal films on silicides and a germanide", "design": {"metal": "Sb(0001)", "substrate": "NiSi(011)"}, "interface": "Sb(0001) on NiSi(011) (MnP structure)", "metal_structure": "α-arsenic", "model": "A clean film on a clean face, at 0 K. It is strained to a common cell with at least six of its atoms to a layer, and never to a smaller one or a multiple of that, even where the two lattices match, so it usually meets the face at many different sites. The work of adhesion is the work to part them, or twice the metal's surface energy if that is less. The contact angle follows from it by the Young–Dupré equation.", "method": "r²SCAN+rVV10 with PAW at 450 eV, in the DFT code. The learned potential PET-MAD searched for the face's reconstruction and the film's placing, and DFT relaxed the lowest that it found, with the ceramic's lower half held and the film's outer layers rigid. There is no dipole correction. Each material's crystal and surface energy, and an insulator's band edges, were calculated once beforehand, and aren't among this design's timed runs.", "check_against_measurements": {"summary": "No measurement of wetting was found for these crystals, so the values are unchecked. On insulating oxides and halides, the same method's changes were 0.73 J/m² off, against 0.84 for predicting none.", "properties": {}}, "warnings": ["To fit the cell, the film is strained by over 7% in one direction, far more than a thick film would hold. The work to part is that strained film's, while the metal's surface energy, which sets the contact angle and caps the work of adhesion, is the unstrained one."], "caution": "Some of these results are doubtful; see the notes after them.", "work_of_adhesion_J_per_m2": 0.6, "work_to_part_J_per_m2": 1.14, "work_to_part_before_sides_relax_J_per_m2": 1.75, "work_to_part_by_PET_MAD_J_per_m2": 0.86, "given_back_as_sides_relax_J_per_m2": {"film": 0.54, "ceramic": 0.07}, "contact_angle_degrees": 0, "metal_surface_energy_J_per_m2": 0.3, "ceramic_surface_energy_mean_of_both_faces_J_per_m2": 1.97, "first_layer_above_highest_ceramic_atom_angstrom": 1.83, "first_layer_to_nearest_ceramic_atom": {"Sb–Si": {"least_angstrom": 2.59, "mean_angstrom": 2.79, "film_atoms": 6, "film_atoms_near_the_least": 4, "near_means_within_angstrom": 0.35}, "Sb–Ni": {"least_angstrom": 2.59, "mean_angstrom": 2.99, "film_atoms": 6, "film_atoms_near_the_least": 4, "near_means_within_angstrom": 0.35}}, "in_the_top_angstrom_of_a_cell_of_the_bare_face": "2 Si and 4 Ni", "area_angstrom2": 99.2, "film_principal_strains": [0.0809, -0.0571], "angle_as_laid_between_film_shortest_in_plane_bond_and_face_shortest_repeat_degrees": 14.2, "k_mesh": [3, 2, 1], "crystals": ["NiSi is indexed in Pnma, with a = 5.106 Å, b = 3.337 Å, c = 5.549 Å, as DFT relaxed it. It started from the Crystallography Open Database's entry 2300558, which PET-MAD relaxed first.", "Sb is indexed in R-3m, with a = 4.328 Å, c = 11.344 Å, as DFT relaxed it. It started from the Crystallography Open Database's entry 9009655, which PET-MAD relaxed first."], "structure_relaxed_by_PET_MAD": {"cell_angstrom": [[5.106, 6.475, 0.0], [-10.213, 6.475, 0.0], [0.0, 0.0, 29.573]], "elements": ["Si", "Si", "Si", "Si", "Si", "Si", "Ni", "Ni", "Ni", "Ni", "Ni", "Ni", "Ni", "Ni", "Ni", "Ni", "Ni", "Ni", "Si", "Si", "Si", "Si", "Si", "Si", "Si", "Si", "Si", "Si", "Si", "Si", "Ni", "Ni", "Ni", "Ni", "Ni", "Ni", "Ni", "Ni", "Ni", "Ni", "Ni", "Ni", "Si", "Si", "Si", "Si", "Si", "Si", "Si", "Si", "Si", "Si", "Si", "Si", "Ni", "Ni", "Ni", "Ni", "Ni", "Ni", "Ni", "Ni", "Ni", "Ni", "Ni", "Ni", "Si", "Si", "Si", "Si", "Si", "Si", "Sb", "Sb", "Sb", "Sb", "Sb", "Sb", "Sb", "Sb", "Sb", "Sb", "Sb", "Sb", "Sb", "Sb", "Sb", "Sb", "Sb", "Sb", "Sb", "Sb", "Sb", "Sb", "Sb", "Sb", "Sb", "Sb", "Sb", "Sb", "Sb", "Sb", "Sb", "Sb", "Sb", "Sb", "Sb", "Sb"], "positions_angstrom": [[-1.682, 9.286, 5.5], [-6.788, 9.286, 5.5], [-1.682, 2.811, 5.5], [-5.974, 6.049, 5.501], [4.239, 6.049, 5.501], [-0.868, 6.049, 5.501], [-5.103, 7.994, 6.281], [0.003, 1.52, 6.281], [0.003, 7.994, 6.281], [-2.553, 11.231, 6.278], [2.553, 4.756, 6.278], [-2.553, 4.756, 6.278], [-5.17, 4.122, 6.485], [-5.17, 10.596, 6.485], [-0.064, 4.122, 6.485], [-2.487, 7.359, 6.486], [-7.593, 7.359, 6.486], [2.62, 7.359, 6.486], [-9.283, 6.051, 7.211], [0.93, 6.051, 7.211], [-4.177, 6.051, 7.211], [-3.479, 9.289, 7.211], [1.627, 2.815, 7.211], [-3.479, 2.815, 7.211], [-6.713, 4.282, 8.248], [-6.713, 10.757, 8.248], [-1.606, 4.282, 8.248], [-0.946, 7.519, 8.248], [-6.053, 7.519, 8.248], [-0.946, 1.044, 8.248], [-5.066, 9.448, 8.989], [0.041, 2.973, 8.989], [0.041, 9.448, 8.989], [-7.7, 6.211, 8.989], [2.513, 6.211, 8.989], [-2.594, 6.211, 8.989], [-5.155, 5.65, 9.309], [-5.134, 12.129, 9.346], [-0.017, 5.639, 9.312], [-2.531, 8.878, 9.308], [-7.615, 8.888, 9.302], [-2.52, 2.422, 9.336], [-4.194, 7.562, 10.119], [-9.257, 7.582, 10.05], [0.92, 7.564, 10.112], [-3.479, 10.795, 10.124], [1.623, 4.32, 10.124], [-3.511, 4.345, 10.036], [-0.933, 9.132, 11.114], [-6.052, 9.129, 11.091], [-0.879, 2.653, 11.132], [-6.717, 5.881, 11.147], [3.45, 5.896, 11.112], [-1.597, 5.895, 11.054], [-5.05, 11.087, 11.845], [0.091, 4.614, 11.886], [-5.016, 4.57, 11.836], [-2.636, 7.829, 11.796], [-7.72, 7.822, 11.827], [2.494, 7.828, 11.8], [-2.52, 10.45, 12.168], [2.596, 4.012, 12.17], [-2.517, 3.935, 11.969], [-0.052, 7.229, 12.172], [-5.121, 7.202, 12.218], [-0.008, 0.719, 12.007], [-4.27, 9.182, 12.876], [0.92, 2.682, 12.882], [0.96, 9.168, 12.896], [-8.566, 5.977, 12.954], [1.67, 6.005, 12.992], [-3.392, 5.868, 12.815], [-6.107, 10.784, 14.369], [-4.631, 15.016, 15.34], [-8.505, 15.674, 15.422], [-12.284, 16.462, 14.722], [-6.474, 19.358, 14.354], [-10.453, 20.089, 14.914], [-8.121, 12.722, 15.568], [-6.155, 17.204, 16.285], [-10.386, 17.62, 16.593], [-3.807, 12.051, 15.627], [-8.068, 20.815, 16.424], [-2.015, 15.501, 16.49], [-4.575, 9.7, 18.782], [-2.022, 12.937, 18.782], [-6.277, 14.016, 18.782], [-10.533, 15.095, 18.782], [-3.724, 17.254, 18.782], [-7.979, 18.333, 18.782], [-6.561, 11.498, 20.292], [-4.008, 14.736, 20.292], [-8.263, 15.815, 20.292], [-12.518, 16.894, 20.292], [-5.71, 19.052, 20.292], [-9.965, 20.131, 20.292], [-8.547, 13.297, 22.563], [-5.994, 16.534, 22.563], [-10.249, 17.613, 22.563], [-4.291, 12.218, 22.563], [-7.696, 20.851, 22.563], [-1.738, 15.455, 22.563], [-4.575, 9.7, 24.074], [-2.022, 12.937, 24.074], [-6.277, 14.016, 24.074], [-10.533, 15.095, 24.074], [-3.724, 17.254, 24.074], [-7.979, 18.333, 24.074]]}, "structure_relaxed_by_DFT": {"cell_angstrom": [[5.106, 6.475, 0.0], [-10.213, 6.475, 0.0], [0.0, 0.0, 29.573]], "elements": ["Si", "Si", "Si", "Si", "Si", "Si", "Ni", "Ni", "Ni", "Ni", "Ni", "Ni", "Ni", "Ni", "Ni", "Ni", "Ni", "Ni", "Si", "Si", "Si", "Si", "Si", "Si", "Si", "Si", "Si", "Si", "Si", "Si", "Ni", "Ni", "Ni", "Ni", "Ni", "Ni", "Ni", "Ni", "Ni", "Ni", "Ni", "Ni", "Si", "Si", "Si", "Si", "Si", "Si", "Si", "Si", "Si", "Si", "Si", "Si", "Ni", "Ni", "Ni", "Ni", "Ni", "Ni", "Ni", "Ni", "Ni", "Ni", "Ni", "Ni", "Si", "Si", "Si", "Si", "Si", "Si", "Sb", "Sb", "Sb", "Sb", "Sb", "Sb", "Sb", "Sb", "Sb", "Sb", "Sb", "Sb", "Sb", "Sb", "Sb", "Sb", "Sb", "Sb", "Sb", "Sb", "Sb", "Sb", "Sb", "Sb", "Sb", "Sb", "Sb", "Sb", "Sb", "Sb", "Sb", "Sb", "Sb", "Sb", "Sb", "Sb"], "positions_angstrom": [[-1.682, 9.286, 5.5], [-6.788, 9.286, 5.5], [-1.682, 2.811, 5.5], [-5.974, 6.049, 5.501], [4.239, 6.049, 5.501], [-0.868, 6.049, 5.501], [-5.103, 7.994, 6.281], [0.003, 1.52, 6.281], [0.003, 7.994, 6.281], [-2.553, 11.231, 6.278], [2.553, 4.756, 6.278], [-2.553, 4.756, 6.278], [-5.17, 4.122, 6.485], [-5.17, 10.596, 6.485], [-0.064, 4.122, 6.485], [-2.487, 7.359, 6.486], [-7.593, 7.359, 6.486], [2.62, 7.359, 6.486], [-9.283, 6.051, 7.211], [0.93, 6.051, 7.211], [-4.177, 6.051, 7.211], [-3.479, 9.289, 7.211], [1.627, 2.815, 7.211], [-3.479, 2.815, 7.211], [-6.713, 4.282, 8.248], [-6.713, 10.757, 8.248], [-1.606, 4.282, 8.248], [-0.946, 7.519, 8.248], [-6.053, 7.519, 8.248], [-0.946, 1.044, 8.248], [-5.066, 9.448, 8.989], [0.041, 2.973, 8.989], [0.041, 9.448, 8.989], [-7.7, 6.211, 8.989], [2.513, 6.211, 8.989], [-2.594, 6.211, 8.989], [-5.154, 5.636, 9.306], [-5.147, 12.118, 9.323], [-0.02, 5.623, 9.296], [-2.53, 8.873, 9.309], [-7.612, 8.874, 9.294], [-2.513, 2.412, 9.322], [-4.192, 7.556, 10.1], [-9.258, 7.574, 10.042], [0.933, 7.554, 10.091], [-3.494, 10.802, 10.095], [1.622, 4.312, 10.116], [-3.51, 4.327, 10.043], [-0.924, 9.085, 11.106], [-6.069, 9.1, 11.089], [-0.877, 2.619, 11.148], [-6.734, 5.848, 11.13], [3.442, 5.867, 11.098], [-1.586, 5.842, 11.046], [-5.051, 11.054, 11.83], [0.106, 4.571, 11.91], [-5.036, 4.523, 11.82], [-2.638, 7.785, 11.769], [-7.726, 7.768, 11.835], [2.465, 7.798, 11.796], [-2.532, 10.415, 12.142], [2.594, 3.978, 12.17], [-2.522, 3.902, 11.968], [-0.049, 7.189, 12.157], [-5.143, 7.166, 12.18], [-0.006, 0.676, 11.974], [-4.264, 9.142, 12.841], [0.93, 2.621, 12.894], [0.953, 9.137, 12.912], [-8.586, 5.927, 12.947], [1.687, 5.975, 12.979], [-3.419, 5.835, 12.774], [-6.106, 10.731, 14.35], [-4.64, 14.9, 15.361], [-8.522, 15.668, 15.438], [-12.22, 16.479, 14.645], [-6.444, 19.272, 14.235], [-10.462, 20.119, 14.847], [-7.979, 12.786, 15.503], [-6.154, 17.13, 16.221], [-10.373, 17.701, 16.517], [-3.814, 11.974, 15.633], [-8.039, 20.815, 16.27], [-2.039, 15.482, 16.48], [-4.551, 9.674, 18.613], [-1.998, 12.912, 18.613], [-6.253, 13.991, 18.613], [-10.508, 15.07, 18.613], [-3.7, 17.228, 18.613], [-7.955, 18.308, 18.613], [-6.537, 11.473, 20.123], [-3.983, 14.71, 20.123], [-8.239, 15.79, 20.123], [-12.494, 16.869, 20.123], [-5.686, 19.027, 20.123], [-9.941, 20.106, 20.123], [-8.522, 13.272, 22.394], [-5.969, 16.509, 22.394], [-10.224, 17.588, 22.394], [-4.267, 12.192, 22.394], [-7.671, 20.826, 22.394], [-1.714, 15.43, 22.394], [-4.551, 9.674, 23.905], [-1.998, 12.912, 23.905], [-6.253, 13.991, 23.905], [-10.508, 15.07, 23.905], [-3.7, 17.228, 23.905], [-7.955, 18.308, 23.905]]}, "work_of_adhesion_is_capped": "The calculated work to part is larger than the metal's own work of cohesion, so the work of adhesion is the latter. The work to part is the interface's, and a margin of under about 0.1 J/m² doesn't settle which would break first.", "notes_on_the_results": {"warnings": ["The first layer's atoms have moved sideways against one another by 0.6 Å in rms, so that layer has turned or rearranged under the rest of the film, and the results are for that structure. In PET-MAD this placing takes 0.86 J/m² to part, against a median of 0.76 for all 16."]}, "run_times": ["search of a film's placings with PET-MAD (108 atoms): 85 s on 16 vCPUs (AMD EPYC).", "r²SCAN+rVV10 relaxation of a slab, 5 runs (36 to 108 atoms): 26 to 361 s each on 16 vCPUs (AMD EPYC)."]}